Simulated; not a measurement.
{"series": "Guests in V, between the sites", "what_changes": "the guest", "about": "These values are gathered from the members' own records, and the series may have further members that aren't given here. A pair of members is compared in the methods that have both. The methods disagree on it if two put it in opposite orders, each by more than any stated margin, and it's otherwise too close to tell if one is within that margin. Signs are counted likewise. A percentage is null where the mean size is within the margin. Agreement between methods doesn't show that they're right.", "quantities": [{"quantity": "the solution energy from the guest's element, in eV", "methods_and_checks": ["The other methods are single points. These solution energies haven't been checked against measurements."], "members": [{"member": "Li"}, {"member": "Be"}, {"member": "Si"}, {"member": "Cr"}, {"member": "Mn"}, {"member": "Fe"}, {"member": "Co"}, {"member": "Ni"}, {"member": "Cu"}, {"member": "Zn"}, {"member": "Ru"}, {"member": "Rh"}, {"member": "Pd"}, {"member": "Ag"}, {"member": "Ir"}]}, {"quantity": "the migration barrier as an interstitial, along the easiest direction, in eV", "methods_and_checks": ["The other methods are single points. Fast diffusers' activation energies in Ti and Zr were on average 24% off the measured ones. That misses our mark for the values."], "members": [{"member": "Li"}, {"member": "Be"}, {"member": "Si"}, {"member": "Cr"}, {"member": "Mn"}, {"member": "Fe"}, {"member": "Co"}, {"member": "Ni"}, {"member": "Cu"}, {"member": "Zn"}, {"member": "Ru"}, {"member": "Rh"}, {"member": "Pd"}, {"member": "Ag"}, {"member": "Ir"}]}]}